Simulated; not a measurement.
{"property": "core-level binding energies and their shifts (XPS)", "surface": "α-quartz SiO₂(0001) with 9.7 geminal silanols per nm²", "species": "HfCp(NMe2)3 ((cyclopentadienyl)tris(dimethylamido)hafnium), after a reaction on the surface. It has become C11H25HfN3 (with H2 from the slab, bonded to the surface's O). Within the slab 3 O–H bonds opened and 1 O–H bond formed.", "structure_from": "r²SCAN+rVV10 in our DFT code relaxed it, after a search with a learned potential. That search was for the whole adsorbate and met this product on the way, so other products may lie lower, and the barrier to it wasn't calculated. In that functional it lies at -2.13 eV from the clean slab and the free adsorbate.", "series": ["Core levels of the products of the adsorption of compounds of Hf on α-quartz SiO₂(0001) with 9.7 geminal silanols per nm², changing the ligands", "Core levels of the products of the adsorption of HfCp(NMe2)3 on hydroxylated SiO₂, changing its form and face"], "slab": "The slab was cut from the bulk crystal, with five planes of Si. Its lowest layers are held at the bulk's places, and their cut bonds are capped with OH. Its top was annealed with the learned potential PET-MAD-S 1.6, and r²SCAN+rVV10 then chose among several forms. Here its cell has 35 Si, 84 O, 51 H, Hf, 11 C and 3 N in all, on 1.44 nm², which makes 0.70 of the added species per nm².", "definition": "A binding energy is the energy that takes one electron out of that atom's core shell, with the other electrons relaxed and the nuclei held, as in the main line of an X-ray photoelectron spectrum (XPS). It counts from the clean face's vacuum level, with the substrate's own lines held where they are on the clean face, as spectra are aligned in practice. A measured spectrum counts from the sample's Fermi level, and so lies several eV lower, so it's the distances between the lines here, the substrate's included, that compare with one. A shift is this line less the other, so that a positive one is a higher binding energy. Its initial-state part is the change in the depth of the shell's Kohn–Sham level without a hole, and its final-state part is the rest, which is negative where the hole is better screened. Satellites, multiplets and vibrations are left out.", "method": "Plane-wave PAW DFT in VASP 6.6.1, in r²SCAN, HSE06 and PBEsol, all on that one structure, with a cutoff of 450 eV, real-space projectors, Gaussian smearing of 0.05 eV, the Γ point, and the Coulomb kernel cut off across the vacuum. The PAW files are Si_GW, O, H, Hf_sv_GW, C and N_GW. Each energy is the difference of two self-consistent total energies, with and without the hole (ΔSCF). The hole is spherical and has no spin, and the rest of the core is frozen. The runs have no spin. The electron leaves the slab. Our own classical correction turns the thin slab, with a hole in every cell, into a thick solid with one hole. It treats the hole as a charge in a layered dielectric (after Komsa and Pasquarello, Phys. Rev. Lett. 110, 095505, 2013), whose permittivity is the slab's own answer to a field in r²SCAN. With a hole the bands' fillings are held, with few or no empty bands, so VASP's warnings of too few bands and of their order are expected. The energy is minimised until a step gains under 3 meV, or for at most 16 steps (twice, if those still gain over 30), in PBEsol from the ground state's orbitals, and then in each other functional from the last one's. That aims at the state which grows out of the ground state, though where the hole pulls an empty level down, electrons can drift into it. Charges are Bader's, from critic2, and count the hole's own. They're only a rough guide to a shift, since a hole makes its atom's basin swell, and the border between two atoms of one element moves easily. So a species' gain of Bader electrons overstates what the hole draws from the slab, most of all where its atom is bonded to the surface. A bond here is a distance within about 0.4 Å of the sum of two covalent radii.", "scale": "The calculation gives only differences, so each functional is made to match one measured line of each element, which no shift depends on: Hf 4f7/2 at 14.2 eV from the Fermi level in hafnium (as given by the X-Ray Data Booklet), with HSE06 made to match r²SCAN on HfCl4 gas instead; N 1s at 405.52 eV in NH3 gas (as given by Jana and Herbert, 2023); C 1s at 290.84 eV in CH4 gas (as given by Wang and Chong, 2025); O 1s at 539.9 eV in H2O gas (as given by Ozaki et al., 2016); Si 2p3/2 at 107.1 eV in SiH4 gas (our estimate from the 107.3 eV that Ozaki et al., 2016 give for Si 2p, which we take for the doublet's centre). ", "known_errors": "Our lab check was on OH, water and small molecules on oxides, half of them on TiO₂. r²SCAN missed 14 measured shifts between two lines of one element in one sample by 0.30 eV on average, or 11% of their mean size (HSE06 by 0.31 eV and PBEsol by 0.29 eV), and by 1.1 at most, and had the right sign in 14 of the 14 of 0.2 eV or more. It missed 4 distances between lines of unlike elements by 0.34 eV on average, or 0.16% (HSE06 by 0.26 eV and PBEsol by 0.53 eV), and by 0.5 at most. That met our own marks. It had no case like this one, with such a species on this sort of substrate, so these values' errors may be larger. A transition metal's own line in a compound is less sure: r²SCAN missed 6 measured shifts of Ti, Cr, Fe and Co between gases by 0.45 eV on average, or 18% (HSE06 by 0.30 eV). The scale of Hf is set in a metallic crystal, and carries over to other materials less well. On such scales r²SCAN's binding energies of gases were off from measurements by -0.1 to +0.1 eV for Sn, -1.2 to -0.3 eV for Ti, -1.1 to -0.3 eV for Cr, +0.3 to +0.4 eV for Fe and +0.2 to +0.9 eV for Co (at most 0.3%), and no other element was tested. A distance between such a line and another element's has that error too, and shifts between like compounds should be surer. On the molecules by which we chose the PAW files, r²SCAN's shifts differed on average from those of all-electron PySCF, whose whole core relaxes, by 0.04 eV for Hf (2%; 3 molecules; 0.25 eV in the final-state part alone), 0.04 eV for N (1%; 8 molecules; 0.02 eV in the final-state part alone), 0.05 eV for C (1%; 10 molecules; 0.03 eV in the final-state part alone), 0.03 eV for O (2%; 8 molecules; 0.05 eV in the final-state part alone) and 0.18 eV for Si (7%; 6 molecules; 0.11 eV in the final-state part alone). In tests on a few insulators and semiconductors, a line moved by 0.03 eV on average and 0.16 at most with the holes twice as far apart, at the same coverage (21 holes, in PBEsol); by 0.03 eV on average and 0.10 at most with a thicker slab (9 holes, in PBEsol); by 0.01 eV on average and 0.08 at most with a finer k-mesh (15 holes, in PBEsol); by 0.03 eV on average and 0.13 at most with a cutoff of 600 eV and exact projectors (9 holes, in r²SCAN). Between our thin slabs of one compound, the distance of the substrate's own lines from each other varies by up to about 0.4 eV (0.7 in SrTiO₃). No shift of a surface species from a free molecule was checked against measurements, and such a one also has the error of the face's vacuum level. The lines are for this coverage, and include the field of the species in the other cells. In three PBEsol tests outside metals, a quarter of the coverage moved a line by 0.14 to 0.37 eV, or 14 to 27% of the species' change to the vacuum level. A line also depends on its structure: bonds 0.02 Å shorter moved one molecule's Hf 4f by 0.22 eV.", "substrate": {"about": "Its own lines are of a hole on one atom near the clean slab's middle, which is only 5 Å under its outermost atoms, moved by their initial-state shifts to the mean of that element's atoms there.", "binding_energy_eV": {"Si 2p3/2": {"r²SCAN": 108.69, "HSE06": 108.74, "PBEsol": 108.44}, "O 1s": {"r²SCAN": 538.0, "HSE06": 537.98, "PBEsol": 537.98}}, "electronic_permittivity_in_the_slab's_middle_in_r²SCAN": 2.4, "change_of_the_vacuum_level_from_the_clean_face's_in_r²SCAN_eV": -1.59}, "lines": [{"line": "Hf 4f7/2", "atom": "Hf1", "which_is": "Hf in C11H25HfN3, bonded to 3 N and 5 C, and to O of the surface", "atoms_like_it_with_itself": 1, "bond_lengths_ang": {"N": [2.07, 2.31, 2.39], "C": [2.48, 2.49, 2.5, 2.5, 2.52], "surface O": [2.02]}, "height_over_the_clean_face's_outermost_heavy_atom_ang": 2.4, "binding_energy_eV": {"r²SCAN": 22.25, "HSE06": 22.22, "PBEsol": 21.9}, "shifts": [{"from": "free HfCp(NMe2)3's Hf bonded to 3 N and 5 C", "eV": {"r²SCAN": 1.81, "HSE06": 1.83, "PBEsol": 1.73}, "initial-state_part_in_r²SCAN_eV": 2.38, "final-state_part_in_r²SCAN_eV": -0.57}], "in_r²SCAN": {"bader_charge_without_and_with_the_hole_e": [2.38, 2.35], "species'_gain_of_bader_electrons_with_the_hole": 0.21, "correction_for_the_hole's_images_already_included_eV": 2.69}}, {"line": "N 1s", "atom": "N2", "which_is": "N in C11H25HfN3, bonded to H, 2 C and Hf", "atoms_like_it_with_itself": 1, "bond_lengths_ang": {"H": [1.05], "C": [1.47, 1.48], "Hf": [2.31]}, "hydrogen_bonds": ["donated to O, 1.73 Å from the H"], "height_over_the_clean_face's_outermost_heavy_atom_ang": 2.0, "binding_energy_eV": {"r²SCAN": 405.35, "HSE06": 405.45, "PBEsol": 405.4}, "shifts": [{"from": "free HfCp(NMe2)3's N bonded to 2 C and Hf (the mean of 3 such atoms, at 402.88 eV in r²SCAN, which lie from 402.71 to 402.98)", "eV": {"r²SCAN": 2.47, "HSE06": 2.58, "PBEsol": 2.32}, "initial-state_part_in_r²SCAN_eV": 2.7, "final-state_part_in_r²SCAN_eV": -0.23}], "in_r²SCAN": {"bader_charge_without_and_with_the_hole_e": [-1.27, -1.23], "species'_gain_of_bader_electrons_with_the_hole": 0.11, "correction_for_the_hole's_images_already_included_eV": 2.64}}, {"line": "N 1s", "atom": "N3", "which_is": "N in C11H25HfN3, bonded to H, 2 C and Hf", "atoms_like_it_with_itself": 1, "bond_lengths_ang": {"H": [1.02], "C": [1.47, 1.48], "Hf": [2.39]}, "hydrogen_bonds": ["donated to O, 2.01 Å from the H"], "height_over_the_clean_face's_outermost_heavy_atom_ang": 2.3, "binding_energy_eV": {"r²SCAN": 406.12, "HSE06": 406.22, "PBEsol": 406.14}, "shifts": [{"from": "free HfCp(NMe2)3's N bonded to 2 C and Hf (the mean of 3 such atoms, at 402.88 eV in r²SCAN, which lie from 402.71 to 402.98)", "eV": {"r²SCAN": 3.25, "HSE06": 3.35, "PBEsol": 3.06}, "initial-state_part_in_r²SCAN_eV": 3.34, "final-state_part_in_r²SCAN_eV": -0.09}], "in_r²SCAN": {"bader_charge_without_and_with_the_hole_e": [-1.21, -1.2], "species'_gain_of_bader_electrons_with_the_hole": 0.09, "correction_for_the_hole's_images_already_included_eV": 2.66}}, {"line": "C 1s", "atom": "C4", "which_is": "C in C11H25HfN3, bonded to 3 H and N", "atoms_like_it_with_itself": 5, "bond_lengths_ang": {"H": [1.09, 1.09, 1.09], "N": [1.47]}, "height_over_the_clean_face's_outermost_heavy_atom_ang": 3.0, "binding_energy_eV": {"r²SCAN": 291.83, "HSE06": 291.88, "PBEsol": 291.74}, "shifts": [{"from": "free HfCp(NMe2)3's C bonded to 3 H and N", "eV": {"r²SCAN": 1.08, "HSE06": 1.12, "PBEsol": 1.01}, "initial-state_part_in_r²SCAN_eV": 1.56, "final-state_part_in_r²SCAN_eV": -0.48}], "in_r²SCAN": {"bader_charge_without_and_with_the_hole_e": [0.34, -0.8], "species'_gain_of_bader_electrons_with_the_hole": 0.1, "range_of_the_like_atoms'_initial-state_shifts_from_this_one_eV": [-0.27, 0.11], "correction_for_the_hole's_images_already_included_eV": 2.69}}, {"line": "C 1s", "atom": "C5", "which_is": "C in C11H25HfN3, bonded to 3 H and N", "atoms_like_it_with_itself": 1, "bond_lengths_ang": {"H": [1.09, 1.09, 1.09], "N": [1.47]}, "height_over_the_clean_face's_outermost_heavy_atom_ang": 3.5, "binding_energy_eV": {"r²SCAN": 292.36, "HSE06": 292.41, "PBEsol": 292.26}, "shifts": [{"from": "free HfCp(NMe2)3's C bonded to 3 H and N", "eV": {"r²SCAN": 1.61, "HSE06": 1.65, "PBEsol": 1.53}, "initial-state_part_in_r²SCAN_eV": 2.03, "final-state_part_in_r²SCAN_eV": -0.42}], "in_r²SCAN": {"bader_charge_without_and_with_the_hole_e": [0.29, -0.78], "species'_gain_of_bader_electrons_with_the_hole": 0.09, "correction_for_the_hole's_images_already_included_eV": 2.73}}, {"line": "N 1s", "atom": "N6", "which_is": "N in C11H25HfN3, bonded to 2 C and Hf", "atoms_like_it_with_itself": 1, "bond_lengths_ang": {"C": [1.45, 1.46], "Hf": [2.07]}, "height_over_the_clean_face's_outermost_heavy_atom_ang": 3.9, "binding_energy_eV": {"r²SCAN": 403.95, "HSE06": 403.99, "PBEsol": 404.11}, "shifts": [{"from": "free HfCp(NMe2)3's N bonded to 2 C and Hf (the mean of 3 such atoms, at 402.88 eV in r²SCAN, which lie from 402.71 to 402.98)", "eV": {"r²SCAN": 1.08, "HSE06": 1.11, "PBEsol": 1.03}, "initial-state_part_in_r²SCAN_eV": 1.72, "final-state_part_in_r²SCAN_eV": -0.64}], "in_r²SCAN": {"bader_charge_without_and_with_the_hole_e": [-1.26, -1.19], "species'_gain_of_bader_electrons_with_the_hole": 0.13, "correction_for_the_hole's_images_already_included_eV": 2.77}}, {"line": "C 1s", "atom": "C7", "which_is": "C in C11H25HfN3, bonded to H, 2 C and Hf", "atoms_like_it_with_itself": 5, "bond_lengths_ang": {"H": [1.08], "C": [1.41, 1.42], "Hf": [2.5]}, "height_over_the_clean_face's_outermost_heavy_atom_ang": 4.0, "binding_energy_eV": {"r²SCAN": 290.97, "HSE06": 291.09, "PBEsol": 290.98}, "shifts": [{"from": "free HfCp(NMe2)3's C bonded to H, 2 C and Hf", "eV": {"r²SCAN": 1.04, "HSE06": 1.06, "PBEsol": 0.99}, "initial-state_part_in_r²SCAN_eV": 1.66, "final-state_part_in_r²SCAN_eV": -0.62}], "in_r²SCAN": {"bader_charge_without_and_with_the_hole_e": [-0.1, -1.29], "species'_gain_of_bader_electrons_with_the_hole": 0.11, "range_of_the_like_atoms'_initial-state_shifts_from_this_one_eV": [-0.2, 0.06], "correction_for_the_hole's_images_already_included_eV": 2.74}}, {"line": "O 1s", "atom": "O8", "which_is": "surface O bonded to Si, and to Hf of the species", "atoms_like_it_with_itself": 1, "bond_lengths_ang": {"Si": [1.66], "species Hf": [2.02]}, "hydrogen_bonds": ["accepted from O, 1.94 Å from the H"], "height_over_the_clean_face's_outermost_heavy_atom_ang": 0.4, "binding_energy_eV": {"r²SCAN": 536.53, "HSE06": 536.5, "PBEsol": 536.61}, "shifts": [{"from": "the substrate's own line", "eV": {"r²SCAN": -1.47, "HSE06": -1.49, "PBEsol": -1.37}, "initial-state_part_in_r²SCAN_eV": -0.58, "final-state_part_in_r²SCAN_eV": -0.89}], "in_r²SCAN": {"bader_charge_without_and_with_the_hole_e": [-1.47, -0.85], "correction_for_the_hole's_images_already_included_eV": 2.57}}, {"line": "O 1s", "atom": "O9", "which_is": "surface O bonded to Si", "atoms_like_it_with_itself": 1, "bond_lengths_ang": {"Si": [1.58]}, "hydrogen_bonds": ["accepted from O, 1.49 Å from the H", "accepted from N, 1.73 Å from the H"], "height_over_the_clean_face's_outermost_heavy_atom_ang": -0.3, "binding_energy_eV": {"r²SCAN": 535.24, "HSE06": 535.17, "PBEsol": 535.36}, "shifts": [{"from": "the substrate's own line", "eV": {"r²SCAN": -2.76, "HSE06": -2.81, "PBEsol": -2.62}, "initial-state_part_in_r²SCAN_eV": -2.12, "final-state_part_in_r²SCAN_eV": -0.64}], "in_r²SCAN": {"bader_charge_without_and_with_the_hole_e": [-1.52, -0.86], "correction_for_the_hole's_images_already_included_eV": 2.5}}], "agreement_of_the_functionals": {"shifts_whose_sign_they_agree_on": 9, "shifts_whose_sign_they_disagree_on": 0, "their_mean_span": "0.15 eV, or 8% of the shifts' mean size"}, "clean_face's_top_atoms'_binding_energies_in_r²SCAN_eV": ["O bonded to H and Si, 0.3 Å deep: 538.32", "O bonded to 2 Si, 1.5 Å deep: 538.17", "O bonded to 2 Si, 2.3 Å deep: 538.12"], "structure": {"about": "In Å, with z along the outward normal. The atoms with lines are numbered, and the rest of the species and the slab's nearest atoms follow.", "cell_ang": [[12.878, 0.0, 0.0], [-6.439, 11.153, 0.0], [0.0, 0.0, 26.0]], "atoms": ["Hf1 0.00 0.00 0.00", "N2 -0.02 -2.27 -0.41", "N3 -1.08 2.13 -0.10", "C4 0.50 -3.21 0.59", "C5 -1.20 2.89 1.15", "N6 -1.35 -0.37 1.52", "C7 1.90 -0.40 1.57", "O8 -0.25 0.11 -2.00", "O9 1.38 -1.89 -2.73", "H -0.47 2.66 -0.73", "H 0.55 -2.36 -1.29", "C 1.54 0.96 1.74", "C 2.41 -0.56 0.26", "C 2.36 0.70 -0.38", "C 1.82 1.63 0.53", "H 1.12 1.39 2.63", "H 1.80 -1.18 2.31", "H 2.77 -1.46 -0.21", "H 2.65 0.90 -1.40", "H 1.67 2.68 0.33", "C -2.76 -0.48 1.20", "C -1.19 -0.52 2.95", "H -3.18 -1.43 1.57", "H -3.35 0.33 1.67", "H -2.95 -0.44 0.12", "H -0.15 -0.47 3.26", "H -1.74 0.26 3.51", "H -1.59 -1.49 3.30", "C -1.41 -2.64 -0.73", "H -1.45 -3.64 -1.16", "H -2.00 -2.64 0.18", "H -1.84 -1.94 -1.45", "H 0.33 -4.24 0.26", "H 1.57 -3.08 0.72", "H 0.00 -3.05 1.54", "C -2.39 2.09 -0.78", "H -2.69 3.09 -1.10", "H -2.32 1.43 -1.64", "H -3.14 1.71 -0.10", "H -0.22 3.08 1.58", "H -1.78 2.29 1.86", "H -1.71 3.84 0.98", "H 2.84 -1.57 -2.61", "Si 0.52 -0.68 -3.25", "H -0.14 1.93 -2.68", "O 0.12 2.87 -2.64", "H -0.62 -4.95 -2.48", "H 4.31 0.34 -2.68", "H 3.95 -6.32 -2.52", "O -3.04 1.72 -3.92", "O 0.32 -4.97 -2.24", "O -2.67 -5.15 -2.73", "O 4.71 1.24 -2.79", "O -3.76 -0.39 -2.65", "O 3.86 -1.35 -2.50", "H 1.73 -7.62 -2.59", "O 4.91 -6.17 -2.40", "O 1.54 0.44 -3.88", "H 2.09 3.20 -2.55", "O -2.15 -2.95 -3.86", "H -4.16 -1.28 -2.57", "O -0.60 -0.96 -4.44", "O 2.17 -6.78 -2.85", "O 3.05 3.36 -2.44", "Si -4.34 0.89 -3.42", "O -4.35 -3.04 -2.37"]}, "run_times": ["the ground state of a slab in VASP, in PBEsol and then r²SCAN and then HSE06, with its answer to a field (185 atoms): 2,285 s on 16 vCPUs (Intel Xeon).", "a core hole of a slab in VASP, in PBEsol and then r²SCAN and then HSE06, 9 runs (185 atoms): 1,335 to 2,289 s each on 16 vCPUs (AMD EPYC, Intel Xeon)."]}